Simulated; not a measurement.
{"formula": "Ti2MnSi3", "space_group": "P6_3/mmc", "property": "Bader charges", "method": {"name": "r²SCAN, with Bader's analysis of the density", "program": "our DFT code", "known_error": "In our tests on over 100 crystals, our DFT code's and VASP's mean charges of an element differed by 0.01 e in the median, and by about 0.3 e at most, in perchlorates, where our DFT code's match a calculation with all the electrons."}, "notes": ["A Bader charge is not an oxidation state: in a salt it's usually smaller, and in an alloy it also counts how the atoms share the space.", "Our own script averages the atoms' charges, and gives any maximum of the density on a bond between two like atoms of a non-metal or metalloid to those atoms.", "Electrons between the atoms, as in an electride, count as an atom's unless the density has a maximum there.", "The remaining notes are on the crystal's structure and ground state.", "r²SCAN can give a metal moments that are too large, or that the real one lacks, and can choose the wrong order."], "caution": "The crystal's structure or ground state is in some doubt; see the notes after the results.", "structure": {"cell": {"a": 4.887, "c": 7.577}, "sites": [["Ti", "4f", "1/3", "2/3", 0.0622], ["Mn", "2a", 0, 0, 0], ["Si", "6h", 0.8313, 0.6626, 0.25]], "relaxed_in": "r²SCAN", "starting_structure": "a calculated one from the Open Quantum Materials Database"}, "values": {"mean_charges_e": {"Ti": 1.22, "Mn": -0.39, "Si": -0.68}, "mean_basin_volumes_Å3": {"Ti": 10.5, "Mn": 12.6, "Si": 14.9}}, "ground_state": {"method": "r²SCAN", "program": "our DFT code", "energy_above_hull_meV_per_atom": 88, "magnetic_order": "antiferromagnetic"}, "notes_on_the_results": {"notes": ["The remaining notes are on the crystal's structure and ground state.", "A non-collinear magnetic order, of which none was calculated, is likely to be lower."]}, "run_times": {"this_property": ["Our DFT code, r²SCAN single point with Bader charges (24 atoms, 350 k-points, spin-polarised): 57 s on 16 vCPUs (AMD EPYC)."]}}